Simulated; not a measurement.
{"formula": "Sr2Ir3Al9", "space_group": "C2/c", "property": "Bader charges", "method": {"name": "r²SCAN, with Bader's analysis of the density", "program": "our DFT code", "known_error": "In our tests on over 100 crystals, our DFT code's and VASP's mean charges of an element differed by 0.01 e in the median, and by about 0.3 e at most, in perchlorates, where our DFT code's match a calculation with all the electrons."}, "notes": ["Sites are numbered by element in the order of the structure's list, and are given only where an element's atoms differ by 0.05 e or more.", "A Bader charge is not an oxidation state: in a salt it's usually smaller, and in an alloy it also counts how the atoms share the space.", "Our own script averages the atoms' charges, and gives any maximum of the density on a bond between two like atoms of a non-metal or metalloid to those atoms.", "Electrons between the atoms, as in an electride, count as an atom's unless the density has a maximum there.", "The values leave out spin–orbit coupling."], "values": {"mean_charges_e": {"Sr": 1.24, "Ir": -4.69, "Al": 1.29}, "charges_of_unlike_sites_e": {"Al1": 0.81, "Al2": 1.49, "Al3": 1.61, "Al4": 0.78, "Al5": 1.51}, "mean_basin_volumes_Å3": {"Sr": 17.0, "Ir": 39.1, "Al": 10.6}}, "structure": {"cell": {"a": 13.212, "b": 7.572, "c": 10.829, "beta": 114.17}, "sites": [["Sr", "8f", 0.1687, 0.084, 0.249], ["Ir", "4c", 0.25, 0.25, 0], ["Ir", "8f", 0.0853, 0.2443, 0.5005], ["Al", "4e", 0, 0.3761, 0.25], ["Al", "8f", 0.0616, 0.0882, 0.9339], ["Al", "8f", 0.0963, 0.4174, 0.0449], ["Al", "8f", 0.101, 0.3157, 0.7481], ["Al", "8f", 0.2258, 0.4193, 0.4378]], "relaxed_in": "r²SCAN", "starting_structure": "a calculated one from the Alexandria database"}, "ground_state": {"method": "r²SCAN", "program": "our DFT code", "energy_above_hull_meV_per_atom": 9, "magnetic_order": "none"}, "notes_on_the_results": {"notes": ["The remaining notes are on the crystal's structure and ground state.", "The crystal lies 9 meV per atom above another structure of this formula, one built by analogy with a form of Ca₂Ir₃Al₉, in space group Cmcm."]}, "run_times": {"this_property": ["Our DFT code, r²SCAN single point with Bader charges (28 atoms, 192 k-points): 42 s on 16 vCPUs (AMD EPYC)."]}}